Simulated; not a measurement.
{"formula": "Hf3MoMn8", "space_group": "P1", "property": "magnetic ground state among collinear orders", "method": {"name": "r²SCAN", "program": "dft", "known_error": "On metals of V to Ni other than oxides and halides in our tests, it told rightly whether a magnet has a net moment or is an antiferromagnet in 82 of 96, made strong magnets' net moments 14% too large on average, and gave moments to 13 of 22 that have no magnetic order. Its competing phases and elements may have used any of our builds. Put on one zero, their energies agreed within 0.13 meV per atom in nine of ten, but about one magnetic run in fifty ended in another state."}, "notes": ["The moments are spins alone, and a site's is that within a sphere whose radius is about 0.4 of its atom's shortest bond.", "A label such as Hf1 counts that element's sites, in the structure's order.", "The values with spin–orbit coupling rest on a further run, with no atom moved and the spins started along c. All the others leave it out.", "The polarisation is averaged over about 0.1 eV.", "Moments that are too large can reverse the polarisation's sign, as they do in iron.", "In our tests r²SCAN made most magnetic metals' net moments too large, a few by over half. A weak moment can be several times too large, and even a large one may not be real.", "r²SCAN's large moments on Mn made several metals' volumes over 5% too large in our tests."], "caution": "Some of these results are doubtful; see the notes after them.", "structure": {"cell": {"a": 5.045, "b": 5.066, "c": 8.68, "alpha": 74.27, "beta": 73.58, "gamma": 60.45}, "sites": [["Hf", "1a", 0, 0, 0], ["Hf", "1a", 0.1512, 0.1311, 0.622], ["Hf", "1a", 0.53, 0.51, 0.4822], ["Mo", "1a", 0.6211, 0.6257, 0.1185], ["Mn", "1a", 0.0721, 0.5702, 0.8084], ["Mn", "1a", 0.0748, 0.5702, 0.3043], ["Mn", "1a", 0.0762, 0.0698, 0.3028], ["Mn", "1a", 0.3101, 0.3218, 0.0564], ["Mn", "1a", 0.5743, 0.0697, 0.3051], ["Mn", "1a", 0.5751, 0.0686, 0.8098], ["Mn", "1a", 0.5757, 0.5711, 0.8102], ["Mn", "1a", 0.8388, 0.8173, 0.5571]], "relaxed_in": "r²SCAN", "starting_structure": "a calculated one from the Alexandria database"}, "values": {"magnetic_order": "ferrimagnetic", "kind_of_order_is_decided_in_this_method": false, "net_moment_μB_per_formula_unit": 0.51, "magnetisation_T": 0.033, "site_moments_μB": {"Hf1": 0.08, "Hf2": 0.03, "Hf3": -0.08, "Mo": -0.19, "Mn4": 3.12, "Mn8": 2.95, "Mn5": 3.14, "Mn3": -2.93, "Mn2": -2.95, "Mn1": -2.89, "Mn7": 3.07, "Mn6": -2.91}, "spin_polarisation_at_fermi_level_percent": 21, "with_spin_orbit": {"sizes_of_spin_moments_μB": {"Mo": 0.19, "Mn": {"from": 2.88, "to": 3.14}}, "net_spin_moment_μB_per_formula_unit": 0.52}, "without_it_on_the_same_k_points": {"sizes_of_spin_moments_μB": {"Mo": 0.2, "Mn": {"from": 2.89, "to": 3.14}}, "net_spin_moment_μB_per_formula_unit": 0.51}, "list_of_orders": [{"order": "the ground state's order (spins opposed in 2/3 of the Mn–Mn pairs at 2.51 Å, 1/3 of the Mn–Mo pairs at 2.93 Å and 5/9 at 2.96 Å)", "energy_meV_per_magnetic_atom": -179}, {"order": "spins opposed in 8/9 of the Mn–Mn pairs at 2.51 Å (no moment on Mo)", "energy_meV_per_magnetic_atom": -172}, {"order": "spins opposed in 5/9 of the Mn–Mn pairs at 2.51 Å, 1/3 of the Mn–Mo pairs at 2.93 Å and 7/9 at 2.96 Å (0.3 μB on Mo)", "energy_meV_per_magnetic_atom": -171}, {"order": "Mn opposed to Mo (spins opposed in none of the Mn–Mn pairs at 2.51 Å, all of the Mn–Mo pairs at 2.93 Å and all at 2.96 Å) (1.6 μB on Mo)", "energy_meV_per_magnetic_atom": 0}]}, "ground_state": {"method": "r²SCAN", "program": "dft", "energy_above_hull_meV_per_atom": 67}, "notes_on_the_results": {"notes": ["By their coarse meshes of k-points, the list's energies can be several meV off.", "The crystal's relaxation began in space group R3m with 12 atoms in the primitive cell, and didn't keep that symmetry.", "The magnetic order is undecided, since the lowest states are too close to rank with confidence. One of them has opposed spins and no net moment, and the values are for another. Spins are opposed in all of the Mn1–Mn4 pairs at 2.48 Å and in all of the Mn2–Mn4 pairs at 2.49 Å.", "This is the lowest state found from 99 collinear starts. The list's distances and energies, per Mn, are from rougher runs with fewer k-points, on one structure close to the final one. With the two compared states relaxed and with the full k-points, this state lies 138 meV per Mn below the state that parallel spins led to. Some spins of a parallel start turned over by themselves, so there is no relaxed parallel state to compare with. The list leaves out further states, from −169 up.", "By our own fit to the orders' energies, the couplings compete. So a non-collinear order, which this search leaves out, may be lower."]}}